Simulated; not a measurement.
{"reaction": "Mo(NEt2)6 + H2O → Mo(NEt2)5(OH) + HNEt2", "what": "Exchange of NEt2 in hexakis(diethylamido)molybdenum with H2O, in the gas", "ligands": {"NEt2": "diethylamido", "OH": "hydroxo"}, "about": "Each species is calculated as one uncharged molecule in vacuum, in its lowest form found, whatever its form in a real solid, liquid or vapour. Molecules are chosen to fill series, and some have never been made.", "series": ["Exchange of X in MoX6 with H2O, in the gas"], "method": {"program": "The DFT code, in Gaussian basis sets, with all electrons and scalar relativity (X2C).", "structures": "Shapes, conformers and spins were searched with the learned potential OrbMol-v2. The lowest few of each spin were then relaxed in PBE0-D3(BJ), which also gave the harmonic vibrations. That used x2c-TZVPPall on C and H, and the energies' basis on other atoms.", "energies": "Single points on those structures, each with a search for lower electronic states, in x2c-TZVPPall (quadruple zeta from K on) with added diffuse functions, and with no counterpoise correction. Open shells are unrestricted, and so is a singlet where that lowers it. Each species has the spin that is lowest in ωB97M-V, which is the main method. ωB97M(2) is a double hybrid.", "thermal_terms": "An ideal gas at 1 bar, of rigid rotors with PBE0-D3(BJ)'s unscaled harmonic vibrations. The entropy of modes under about 100 cm⁻¹ is damped by Grimme's formula. Only one conformer counts, so entropies and free energies of floppy molecules are rough. All the methods share these terms, and the spin–orbit shift.", "charges_and_bond_orders": "Intrinsic charges and spin populations come from the DFT code's own form of intrinsic atomic orbitals, and bond orders are Wiberg–Mayer indices in similar orbitals.", "spin_orbit_coupling": "Its shift is that of self-consistent two-component PBE0, in a triple-zeta basis with spin–orbit core potentials on heavy atoms. A light degenerate radical has its first-order lowering instead, and a free F, Cl or Br atom has its hydride's shift plus that lowering (an atom's from the DFT code's built-in PBE atom)."}, "check_against_measurements": "This reaction counts as unchecked, as the check had too few cases like it. On 30 measured exchange enthalpies (nearly all the mean, per ligand, of replacing all of a centre's halides, methyls or hydrides with HF or water), ωB97M-V is off by a mean of 5 kJ/mol (11%), and passes the marks that were set beforehand.", "check_of_the_search": "Of 139 random reactions that were searched again, with 2.5 times the effort and other random starts, 0 of 263 species and 2 of 32 saddles came out over 4 kJ/mol lower. The largest fall in a barrier was 41 kJ/mol (13%). The reaction enthalpies moved by a mean of 0.1 kJ/mol (0.04%). That leaves out 1 whose repeat hadn't ended.", "doubts": ["Some of these results are doubtful; see the notes after them."], "products_less_reactants": {"enthalpy_at_298_K_kJ_per_mol": {"ωB97M-V": -65.6, "PBE0-D3(BJ)": -57.8, "r²SCAN-D4": -67.3, "ωB97M(2)": -50.4}, "agreement": "The 4 values agree on its sign. They span 17 kJ/mol, or 26% of ωB97M-V's.", "its_parts_kJ_per_mol": {"ωB97M-V electronic energy": -64.7, "spin–orbit shift": 0.0, "PBE0-D3(BJ) zero-point energy": 1.7, "heating to 298 K": -2.5}, "PBE0-D3(BJ)_entropy_at_298_K_J_per_mol_K": 67, "ωB97M-V_Gibbs_energy_at_1_bar_kJ_per_mol": {"298 K": -86, "500 K": -99, "700 K": -111}, "D3(BJ)_dispersion's_part_of_PBE0's_value_kJ_per_mol": 45.3}, "barrier": {"path": "One step, in the reactant's spin, in which one molecule of the co-reactant binds to the centre, and passes a hydrogen to the leaving ligand's donor atom. No other mechanism was searched, and one may be faster. Any complex of the two reactants isn't calculated here. Where a Lewis acid meets a base such as NH3 or H2O, the barrier from their complex can be higher by 100 kJ/mol or more.", "no_result": "In 32 tries the learned potential OrbMol-v2 found no saddle point that joins these reactants and products. That doesn't show that there is none."}, "species": [{"species": "Mo(NEt2)6", "name": "hexakis(diethylamido)molybdenum", "formula": "C24H60MoN6", "spin": "singlet", "starts_relaxed": {"by the learned potential": 104, "by DFT, until clearly higher": 1}, "in_PBE0-D3(BJ)": {"bonds_to_the_centre": [{"ligand": "NEt2", "count": 4, "distances_Å": {"Mo–N": 2.036}, "bond_order": 0.87, "relaxed_force_constant_N_per_m": 237, "ligand's_intrinsic_charge_e": -0.24}, {"ligand": "NEt2", "count": 2, "distances_Å": {"Mo–N": 2.051}, "bond_order": 0.84, "relaxed_force_constant_N_per_m": 221, "ligand's_intrinsic_charge_e": -0.26}], "angles_degrees": {"N–Mo–N": [89, 90, 91, 178, 179, 180]}, "centre's_charge_e": {"intrinsic": 1.5, "Bader": 2.43}, "dipole_moment_D": 0.08, "highest_filled_level_eV": -5.27, "orbital_gap_eV": 3.64, "zero_point_energy_kJ_per_mol": 2210.0, "entropy_at_298_K_J_per_mol_K": 960, "strongest_harmonic_infrared_bands_[cm⁻¹,km/mol]": [[586, 280], [888, 383], [1042, 457], [2994, 398], [3054, 483]], "atoms_Å": "Mo 0.000 0.000 0.000; C -1.939 -1.303 3.581; C -1.070 -1.670 2.383; N -1.372 -0.989 1.133; C -2.782 -1.118 0.803; C -3.327 -2.537 0.697; H -1.919 -0.232 3.787; H -1.560 -1.818 4.466; H -2.981 -1.600 3.452; H -0.031 -1.468 2.623; H -1.146 -2.757 2.243; H -2.940 -0.608 -0.140; H -3.384 -0.578 1.547; H -2.806 -3.108 -0.072; H -4.383 -2.495 0.420; H -3.259 -3.090 1.636; C 3.753 -0.276 2.046; C 2.352 -0.852 1.874; N 1.289 0.102 1.593; C 1.280 1.140 2.614; C 1.185 0.667 4.060; H 4.459 -1.098 2.180; H 4.065 0.290 1.169; H 3.841 0.375 2.918; H 2.371 -1.578 1.073; H 2.113 -1.417 2.788; H 0.451 1.804 2.411; H 2.189 1.755 2.528; H 1.120 1.540 4.714; H 0.295 0.060 4.227; H 2.054 0.088 4.377; C 3.821 1.451 -1.254; C 2.446 1.779 -0.682; N 1.332 0.986 -1.182; C 1.299 1.000 -2.635; C 1.224 2.370 -3.298; H 3.897 1.669 -2.320; H 4.085 0.402 -1.106; H 4.572 2.056 -0.743; H 2.472 1.663 0.396; H 2.258 2.845 -0.871; H 2.186 0.483 -3.027; H 0.444 0.411 -2.944; H 0.328 2.913 -2.992; H 1.177 2.241 -4.382; H 2.091 2.996 -3.082; C 0.310 4.042 0.928; C -0.455 3.094 0.010; N -0.802 1.792 0.564; C -1.809 1.955 1.604; C -3.185 2.397 1.124; H 1.270 3.622 1.224; H -0.246 4.290 1.834; H 0.499 4.978 0.398; H -1.369 3.613 -0.311; H 0.130 2.931 -0.889; H -1.464 2.682 2.352; H -1.905 1.008 2.123; H -3.176 3.389 0.668; H -3.591 1.695 0.398; H -3.869 2.438 1.974; C -3.525 0.856 -2.312; C -2.020 1.032 -2.132; N -1.287 -0.102 -1.590; C -1.591 -1.317 -2.329; C -1.461 -1.249 -3.848; H -3.951 1.793 -2.675; H -3.780 0.079 -3.032; H -4.024 0.612 -1.373; H -1.849 1.882 -1.482; H -1.602 1.308 -3.112; H -0.938 -2.102 -1.964; H -2.617 -1.642 -2.101; H -1.667 -2.237 -4.266; H -2.161 -0.549 -4.305; H -0.457 -0.964 -4.162; C 1.093 -3.930 0.806; C 0.298 -3.107 -0.203; N 0.831 -1.790 -0.528; C 2.067 -1.934 -1.285; C 1.914 -2.496 -2.693; H 0.594 -4.891 0.954; H 1.153 -3.429 1.771; H 2.109 -4.142 0.469; H 0.211 -3.705 -1.120; H -0.712 -2.977 0.170; H 2.769 -2.580 -0.740; H 2.536 -0.959 -1.345; H 1.528 -3.517 -2.702; H 1.249 -1.877 -3.291; H 2.891 -2.515 -3.183"}}, {"species": "H2O", "name": "water", "formula": "H2O", "smiles": "O", "spin": "singlet"}, {"species": "Mo(NEt2)5(OH)", "name": "pentakis(diethylamido)(hydroxo)molybdenum", "formula": "C20H51MoN5O", "spin": "singlet", "starts_relaxed": {"by the learned potential": 76, "by DFT, until clearly higher": 2}, "in_PBE0-D3(BJ)": {"bonds_to_the_centre": [{"ligand": "NEt2", "count": 2, "distances_Å": {"Mo–N": 2.025}, "bond_order": 0.86, "relaxed_force_constant_N_per_m": 237, "ligand's_intrinsic_charge_e": -0.23}, {"ligand": "NEt2", "count": 2, "distances_Å": {"Mo–N": 2.0}, "bond_order": 0.97, "relaxed_force_constant_N_per_m": 268, "ligand's_intrinsic_charge_e": -0.2}, {"ligand": "NEt2", "count": 1, "distances_Å": {"Mo–N": 2.046}, "bond_order": 0.84, "relaxed_force_constant_N_per_m": 223, "ligand's_intrinsic_charge_e": -0.27}, {"ligand": "OH", "count": 1, "distances_Å": {"Mo–O": 1.986}, "bond_order": 0.68, "relaxed_force_constant_N_per_m": 227, "ligand's_intrinsic_charge_e": -0.46}], "angles_degrees": {"N–Mo–N": [89, 90, 91, 93, 94, 174, 175], "N–Mo–O": [86, 87, 88, 179]}, "centre's_charge_e": {"intrinsic": 1.57, "Bader": 2.51}, "dipole_moment_D": 2.01, "highest_filled_level_eV": -5.32, "orbital_gap_eV": 3.56, "zero_point_energy_kJ_per_mol": 1875.8, "entropy_at_298_K_J_per_mol_K": 883, "strongest_harmonic_infrared_bands_[cm⁻¹,km/mol]": [[891, 240], [1046, 345], [2977, 165], [3050, 325], [3126, 156]], "atoms_Å": "Mo 0.000 0.000 0.000; C -0.935 -3.414 -1.664; C 0.348 -2.594 -1.608; N 0.196 -1.146 -1.658; C 0.420 -0.635 -2.998; C -0.514 -1.145 -4.090; H -1.559 -3.184 -0.803; H -0.684 -4.477 -1.632; H -1.506 -3.233 -2.575; H 1.009 -2.904 -2.429; H 0.863 -2.855 -0.684; H 0.361 0.449 -2.969; H 1.450 -0.885 -3.306; H -1.555 -0.904 -3.873; H -0.432 -2.223 -4.233; H -0.247 -0.669 -5.037; C -0.423 3.873 -1.016; C -0.129 2.548 -1.706; N 0.695 1.631 -0.926; C 2.082 2.080 -0.935; C 2.825 1.862 -2.247; H -0.961 3.716 -0.083; H 0.484 4.435 -0.793; H -1.043 4.496 -1.664; H 0.363 2.758 -2.664; H -1.065 2.045 -1.937; H 2.607 1.563 -0.137; H 2.117 3.151 -0.696; H 2.874 0.804 -2.499; H 3.846 2.238 -2.152; H 2.360 2.389 -3.082; C -0.321 3.262 2.796; C 0.496 2.139 2.169; N -0.246 0.959 1.765; C -1.159 0.481 2.791; C -0.508 0.006 4.085; H -1.161 3.555 2.163; H 0.317 4.138 2.928; H -0.718 2.994 3.776; H 1.290 1.869 2.882; H 1.006 2.524 1.289; H -1.730 -0.341 2.368; H -1.873 1.277 3.037; H -1.284 -0.239 4.814; H 0.087 -0.893 3.921; H 0.136 0.766 4.533; C 3.621 0.211 2.220; C 2.353 -0.586 1.938; N 1.888 -0.549 0.564; C 2.904 -1.060 -0.342; C 3.532 -2.398 0.033; H 4.489 -0.172 1.680; H 3.852 0.168 3.286; H 3.490 1.260 1.947; H 2.522 -1.628 2.250; H 1.554 -0.213 2.569; H 2.457 -1.141 -1.329; H 3.719 -0.327 -0.444; H 4.155 -2.746 -0.793; H 4.167 -2.333 0.917; H 2.772 -3.159 0.220; C -3.640 2.232 -0.682; C -2.733 1.408 0.223; N -1.919 0.400 -0.443; C -2.748 -0.480 -1.249; C -3.744 -1.296 -0.435; H -4.089 3.036 -0.096; H -4.455 1.644 -1.107; H -3.088 2.688 -1.505; H -2.061 2.072 0.756; H -3.361 0.928 0.984; H -2.088 -1.157 -1.775; H -3.289 0.101 -2.008; H -3.222 -1.827 0.362; H -4.524 -0.678 0.012; H -4.232 -2.029 -1.081; O -0.679 -1.636 0.899; H 0.017 -2.146 1.315"}}, {"species": "HNEt2", "name": "diethylamine", "formula": "C4H11N", "smiles": "CCNCC", "spin": "singlet"}], "notes_on_the_results": {"doubts": ["By the learned potential, Mo(NEt2)6 has a rearranged form, with 1 C–H bond broken and 1 N–H bond formed and 2 Mo–N bonds broken, that is about 24 kJ/mol lower. The values are for the intact form."]}, "run_times": ["search over shapes, conformers and spins, with the learned potential OrbMol-v2, 4 runs (3 to 91 atoms): 13 to 7,143 s each on 4 vCPUs (AMD EPYC).", "PBE0-D3(BJ) relaxations and vibrations, in the DFT code, 2 runs (78 to 91 atoms): 122 to 149 s each on one H200.", "single points in four functionals, with PBE0's charges and bond orders, in the DFT code, 2 runs (78 to 91 atoms): 93 to 125 s each on one H200.", "PBE0-D3(BJ) relaxations and vibrations, in the DFT code, 2 runs (3 to 16 atoms): 7 to 40 s each on 4 vCPUs (AMD EPYC).", "single points in four functionals, with PBE0's charges and bond orders, in the DFT code, 2 runs (3 to 16 atoms): 13 to 66 s each on 4 vCPUs (AMD EPYC).", "PBE0 single points without and with spin–orbit coupling, in the DFT code, 2 runs (78 to 91 atoms): 93 to 104 s each on 32 vCPUs (AMD EPYC).", "PBE0 single points without and with spin–orbit coupling, in the DFT code, 2 runs (3 to 16 atoms): 3 to 6 s each on 4 vCPUs (AMD EPYC).", "search for the saddle point, with the learned potential OrbMol-v2 (94 atoms): 16,419 s on 4 vCPUs (AMD EPYC)."]}